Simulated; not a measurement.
{"formula": "NiPtSi2", "space_group": "P2_1/m", "property": "surface energy and work function", "of": {"face": "(1 0 0)", "terminations": ["Si, with 2 Ni at 0.85 Å beneath it as cut", "Si, with 2 Pt at 1.07 Å beneath it as cut"]}, "method": {"name": "r²SCAN on a slab", "program": "dft", "known_error": "In our r²SCAN tests, work functions were 0.2 eV too low on average and up to 0.7 (37 faces of 16 crystals), and five elements' mean surface energies within 21% of measurement; compounds' are untested."}, "notes": ["The slab has no spin, so any moment that Ni would take up at the face is left out.", "The surface stress is rough: in our test on one face of a metal, it went from 0.8 to 1.9 N/m with the mesh and the thickness.", "The slab's two sides differ, so its energy and stress are their means, and any pair of numbers is in the order of the terminations.", "The slab is bare and stoichiometric. A learned potential (PET-OMat) chose its cut and starting positions, from which r²SCAN relaxed it, with its middle held. A reconstruction may have been missed, and no other thickness was tried.", "The values leave out spin–orbit coupling."], "structure": {"cell": {"a": 5.298, "b": 3.489, "c": 5.858, "beta": 90.32}, "sites": [["Ni", "2e", 0.0045, 0.25, 0.3078], ["Pt", "2e", 0.5011, 0.25, 0.1994], ["Si", "2e", 0.1608, 0.25, 0.918], ["Si", "2e", 0.7023, 0.25, 0.5812]], "relaxed_in": "r²SCAN", "starting_structure": "an ordered model of a disordered alloy, made by putting other elements into a structure from the Materials Project or the Crystallography Open Database and relaxing it with the learned potential PET-OMat", "slab": {"atoms": 24, "thickness_A": 15.9, "surface_cell": {"a": 3.49, "b": 5.86, "gamma": 90.0}}}, "values": {"mean_surface_energy_J_per_m2": 2.04, "work_function_eV": [4.89, 5.01], "mean_tensile_surface_stress_averaged_over_directions_N_per_m": 2.2, "outer_atoms_move_out_from_slab_middle_A": [{"Si": -0.1}, {"Si": -0.14}]}, "ground_state": {"method": "r²SCAN", "program": "dft", "energy_above_hull_meV_per_atom": 0, "magnetic_order": "none"}, "notes_on_the_results": {"notes": ["The cut breaks 14.7 Ni–Si (2.27 to 2.42 Å), 14.7 Pt–Si (2.44 to 2.60 Å) and 9.8 Ni–Pt (2.71 to 2.74 Å) bonds per nm², for the two new faces together.", "Another cut of this face gives 2.08 J/m², as the mean of its two sides."]}, "run_times": {"this_property": ["The learned potential PET-OMat, first guess at the structure, which DFT may not use (8 atoms): 7 s on 4 vCPUs (Intel Xeon).", "The learned potential PET-OMat, screening and relaxations of candidate slabs, 3 runs (at most 112 atoms): from 45 s (1 face) to 2.8 min (14 faces) on 16 vCPUs, summing to 4.4 min.", "r²SCAN relaxation in a fixed cell, 4 runs (cell with vacuum): from 42 s (32 atoms, 36 k-points, 5 steps) to 89 s (48 atoms, 42 k-points, 7 steps) on 16 vCPUs (AMD EPYC), summing to 4.2 min.", "r²SCAN single point, 8 runs: from 22 s (8 atoms, 2,080 k-points) to 1.7 min (48 atoms, 88 k-points, cell with vacuum) on 16 vCPUs (AMD EPYC), summing to 6.8 min.", "Together these used 4.1 vCPU-hours.", "These runs were for 4 cuts of its faces together."]}}